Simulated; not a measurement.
{"formula": "Rb3KFe2O8", "space_group": "P-3m1", "property": "magnetic ground state among collinear orders", "method": {"name": "r²SCAN+U (U = 2.5 eV on Fe)", "program": "dft", "known_error": "On oxides and halides with a U in our tests, it told rightly whether a magnet has a net moment or is an antiferromagnet in 158 of 184, missed measured ordered moments by 0.3 μB on average, and gave an order to 10 of 11 that really have none. Its competing phases and elements may have used any of our builds. Put on one zero, their energies agreed within 0.13 meV per atom in nine of ten, but about one magnetic run in fifty ended in another state."}, "notes": ["The moments are spins alone, and a site's is that within a sphere whose radius is about 0.4 of its atom's shortest bond.", "A label such as O1 counts that element's sites, in the structure's order.", "In our tests on oxides, the gap in r²SCAN with a U missed measured ones by 0.5 eV on average, and was about as often too wide as too narrow."], "caution": "Some of these results are doubtful; see the notes after them.", "values": {"magnetic_order": "antiferromagnetic", "kind_of_order_is_decided_in_this_method": true, "net_moment_μB_per_formula_unit": 0.0, "site_moments_μB": {"Fe": [1.42, -1.42], "O1": [0.08, -0.08], "O2": [0.07, -0.07]}, "list_of_orders": [{"order": "spins opposed in 2/3 of the Fe–Fe pairs at 4.91 Å and 1/3 at 5.72 Å", "energy_meV_per_magnetic_atom": -1.1}, {"order": "spins opposed in 2/3 of the Fe–Fe pairs at 4.91 Å and 2/3 at 5.72 Å", "energy_meV_per_magnetic_atom": -1.1}, {"order": "spins opposed in 1/3 of the Fe–Fe pairs at 4.91 Å and 2/3 at 5.72 Å", "energy_meV_per_magnetic_atom": -1.0}, {"order": "the ground state's order (spins opposed in all of the Fe–Fe pairs at 4.91 Å and all at 5.72 Å)", "energy_meV_per_magnetic_atom": -1.0}, {"order": "parallel spins", "energy_meV_per_magnetic_atom": 0}]}, "structure": {"cell": {"a": 6.101, "c": 7.936}, "sites": [["Rb", "1a", 0, 0, 0], ["Rb", "2d", "1/3", "2/3", 0.3337], ["K", "1b", 0, 0, 0.5], ["Fe", "2d", "1/3", "2/3", 0.7843], ["O", "2d", "1/3", "2/3", 0.988], ["O", "6i", 0.1879, 0.8121, 0.7092]], "relaxed_in": "r²SCAN+U (U = 2.5 eV on Fe)", "starting_structure": "a calculated one, made by putting other elements into a structure from the Materials Project or the Crystallography Open Database and relaxing it with the learned potential PET-OMat"}, "ground_state": {"method": "r²SCAN+U", "program": "dft", "energy_above_hull_meV_per_atom": 77}, "notes_on_the_results": {"notes": ["By their coarse meshes of k-points, the list's energies can be several meV off.", "Spins are opposed in all of the Fe–Fe pairs at 4.91 Å and in all at 5.72 Å. The spins form alternating (001) layers, 3.4 to 4.5 Å apart.", "This is the lowest state found from 14 collinear starts. The list's distances and energies, per Fe, are from rougher runs with fewer k-points, on the structure relaxed from parallel spins. With the full k-points, and relaxed only where that promised a gain, this state lies 1.0 meV per Fe below parallel spins. Relaxing this order promised next to no gain, so its structure is the one to which the parallel start relaxed. The order that is lowest in the list has no final run to set against this one, so the pattern of the opposed spins is in doubt. The list leaves out further states, from −0.9 up.", "The electrons with a U may settle in several states, and this is the lowest that a search found in this cell."]}}